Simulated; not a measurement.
{"formula": "Ba2Al7Ge", "space_group": "P-4m2", "property": "relaxed structure and formation energy", "method": {"name": "r²SCAN", "program": "dft", "known_error": "On alloys and other crystals with few anions or none in our tests, it missed measured formation enthalpies by 0.05 eV per atom and volumes by 1.5% on average. Its competing phases and elements may have used any of our builds. Put on one zero, their energies agreed within 0.13 meV per atom in nine of ten, but about one magnetic run in fifty ended in another state."}, "notes": ["A learned potential took the relaxation's first steps, and DFT finished it. No distortion of lower symmetry was looked for, except any that an order of spins or orbitals brings, so the crystal may be unstable against one.", "The hull is built from a list of measured and predicted phases of these elements, in the same method. Most of those were relaxed by a learned potential and then loosely by DFT, which in a few left the potential's cell as it was.", "The states at the Fermi level are averaged over about 0.1 eV.", "A label such as Al1 counts that element's sites, in the structure's order.", "The formation energy is relative to bcc Ba, fcc Al and diamond Ge.", "Our list of phases has no other structure of this formula, so none was compared."], "structure": {"cell": {"a": 4.63, "c": 11.027}, "sites": [["Ba", "2g", 0, 0.5, 0.2533], ["Al", "1a", 0, 0, 0], ["Al", "1b", 0.5, 0.5, 0], ["Al", "1c", 0.5, 0.5, 0.5], ["Al", "2g", 0, 0.5, 0.624], ["Al", "2g", 0, 0.5, 0.869], ["Ge", "1d", 0, 0, 0.5]], "relaxed_in": "r²SCAN", "before_relaxation": {"source": "a calculated one from the Alexandria database", "space_group": "P-4m2", "cell": {"a": 4.621, "c": 11.146}, "sites": [["Ba", "2g", 0, 0.5, 0.2517], ["Al", "1a", 0, 0, 0], ["Al", "1b", 0.5, 0.5, 0], ["Al", "1c", 0.5, 0.5, 0.5], ["Al", "2g", 0, 0.5, 0.6262], ["Al", "2g", 0, 0.5, 0.8694], ["Ge", "1d", 0, 0, 0.5]]}}, "values": {"formation_energy_eV_per_atom": -0.291, "energy_above_hull_meV_per_atom": 43, "cohesive_energy_eV_per_atom": 3.6, "band_gap_eV": 0.0, "states_at_fermi_level_per_eV_per_atom": 0.23, "unenhanced_sommerfeld_coefficient_mJ_per_K2_per_mol_of_atoms": 0.54, "density_g_per_cm3": 3.77, "volume_Å3_per_atom": 23.63, "magnetic_order": "none", "dimensions_of_bonding": 3, "is_polar": false, "nearest_neighbours_Å": {"Al–Al": 2.69, "Al–Ge": 2.69, "Ba–Al": 3.54}, "neighbours": {"Ba": "14 Al (8 at 3.54, 2 at 3.57 and 4 at 3.63 Å) and 2 Ge at 3.57 Å", "Al1 and Al2": "8 Al (4 at 2.73 and 4 at 3.27 Å) and 4 Ba at 3.63 Å [distorted cuboctahedron]", "Al3": "4 Al at 2.69 Å, 4 Ge at 3.27 Å and 4 Ba at 3.57 Å", "Al4": "3 Al (2 at 2.69 and 1 at 2.70 Å), 2 Ge at 2.69 Å and 4 Ba at 3.54 Å", "Al5": "5 Al (1 at 2.70 and 4 at 2.73 Å) and 4 Ba at 3.54 Å", "Ge": "8 Al (4 at 2.69 and 4 at 3.27 Å) and 4 Ba at 3.57 Å"}, "lowest_mixture_of_other_formulas": [{"formula": "BaAl4", "space_group": "I4/mmm", "share_of_atoms": 0.75, "formation_energy_eV_per_atom": -0.28, "structure_is_from": "the Materials Project"}, {"formula": "BaAl2Ge2", "space_group": "Pnma", "share_of_atoms": 0.25, "formation_energy_eV_per_atom": -0.495, "structure_is_from": "the Materials Project"}], "energy_above_that_mixture_meV_per_atom": 43}, "notes_on_the_results": {"notes": ["The relaxed crystal is itself among the listed phases, one from Alexandria.", "No moments survive from a start with parallel spins."]}, "run_times": {"relaxation_and_ground_state": ["The learned potential PET-MAD, first guess at the structure, which DFT may not use (10 atoms): 13 s on 4 vCPUs (AMD EPYC).", "r²SCAN single point, 4 runs (10 atoms): from 7 s (128 k-points, light settings) to 18 s (128 k-points, spin-polarised, light settings) on 4 vCPUs (AMD EPYC), summing to 52 s.", "r²SCAN relaxation (10 atoms, 192 k-points, 5 steps): 7 s on 16 vCPUs (AMD EPYC).", "r²SCAN single point with band energies (10 atoms, 196 k-points, bands at 111 k-points): 8 s on 16 vCPUs (AMD EPYC).", "Together these used 8.3 vCPU-minutes."]}}